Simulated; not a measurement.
{"formula": "LaScSn", "space_group": "P4/nmm", "property": "plasma frequency and Fermi velocity", "method": {"name": "r²SCAN", "program": "The DFT code and BoltzTraP2 26.3.1", "known_error": "In our tests on 28 metals, its plasma frequencies missed the measured ones by 13% in the median and were mostly too high, most of all in the magnets Fe and FeSn, at 1.7 and 2.6 times the measured."}, "notes": ["BoltzTraP2 interpolated the bands from 288 irreducible k-points. The sums over the Fermi surface are at 300 K, without spin–orbit coupling. The plasma frequency is Drude's, unscreened. All electrons are taken to have one mean free path λ, which isn't calculated. Correlations that make electrons heavier are left out.", "These are the figures of the magnetic order that is given, and can change much with that order.", "The remaining notes are on the crystal's structure and ground state.", "r²SCAN can give a metal moments that are too large, or that the real one lacks, and can choose the wrong order."], "values": {"plasma_frequency_eV": 2.01, "rms_fermi_velocity_1e5_m_per_s": 2.75, "resistivity_times_mean_free_path_1e-16_ohm_m2": 36.2, "lowest_plasma_frequency_eV": 1.73, "highest_plasma_frequency_eV": 2.13, "resistivity_times_mean_free_path_along_best_axis_1e-16_ohm_m2": 32.7, "resistivity_times_mean_free_path_along_worst_axis_1e-16_ohm_m2": 46.4, "spin_polarisation_of_current_percent": 61}, "structure": {"origin_choice": 2, "cell": {"a": 4.603, "c": 8.402}, "sites": [["La", "2c", 0.25, 0.25, 0.3529], ["Sc", "2a", 0.75, 0.25, 0], ["Sn", "2c", 0.25, 0.25, 0.7612]], "relaxed_in": "r²SCAN", "starting_structure": "a calculated one from the Open Quantum Materials Database"}, "ground_state": {"method": "r²SCAN", "program": "dft", "energy_above_hull_meV_per_atom": 0, "magnetic_order": "ferromagnetic"}, "notes_on_the_results": {"notes": ["The plasma frequency is 2.13 eV in the ab plane and 1.73 along c, with a root mean square of 2.01.", "The resistivity times λ is 32.7 × 10⁻¹⁶ Ω m² in the ab plane and 46.4 along c, with a harmonic mean of 36.2.", "The mean plasma frequency is 1.80 eV for the majority spin and 0.89 eV for the minority spin, which add in squares. In these sums the two spins have 0.48 and 0.12 states per eV and atom, with root-mean-square velocities of 2.76 and 2.74 × 10⁵ m/s. With one relaxation time, the current's spin polarisation is 61%, in favour of the majority spin."]}, "run_times": {"this_property": ["r²SCAN single point with band energies, 5 runs (6 atoms, 512 k-points, spin-polarised): from 14 s (bands at 50 k-points) to 28 s (bands at 320 k-points) on 16 vCPUs (AMD EPYC), summing to 1.8 min.", "BoltzTraP2, band interpolation and Boltzmann transport, 3 runs (6 atoms): from 3 s (10 bands, 126 irreducible k-points) to 4 s (9 bands, 50 irreducible k-points) on 4 vCPUs (Intel Xeon), summing to 10 s.", "Together these used 29 vCPU-minutes."]}}